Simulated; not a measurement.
{"formula": "Li3PuCl7", "space_group": "Cm", "property": "magnetic ground state among collinear orders", "method": {"name": "r²SCAN+U (U = 1 eV on Pu)", "program": "dft", "known_error": "Our tests don't give its error for the magnetic order of a compound of Np or Pu, and it can choose the wrong order, or give one to a crystal that really has none."}, "notes": ["The moments are spins alone, and a site's is that within a sphere whose radius is about 0.4 of its atom's shortest bond.", "The values with spin–orbit coupling rest on a further run, with no atom moved and the spins started along c. All the others leave it out. A small change in an actinide's spin doesn't show that the coupling matters little.", "The moments on plutonium are the spins alone, without the orbital moment, which opposes the spin and is usually as large or larger. The real moments on plutonium, and their order, may be quite different, or they may vanish."], "caution": "Some of these results are doubtful; see the notes after them.", "values": {"magnetic_order": "ferromagnetic", "kind_of_order_is_decided_in_this_method": false, "net_moment_μB_per_formula_unit": 4.0, "magnetisation_T": 0.16, "site_moments_μB": {"Pu": 3.87}, "with_spin_orbit": {"sizes_of_spin_moments_μB": {"Pu": 3.68}, "net_spin_moment_μB_per_formula_unit": 3.85}, "without_it_on_the_same_k_points": {"sizes_of_spin_moments_μB": {"Pu": 3.87}, "net_spin_moment_μB_per_formula_unit": 4.0}, "list_of_orders": [{"order": "parallel spins", "energy_meV_per_magnetic_atom": 0}, {"order": "spins opposed in none of the Pu–Pu pairs at 7.01 Å, none at 7.12 Å and all at 7.27 Å", "energy_meV_per_magnetic_atom": 0.1}, {"order": "spins opposed in all of the Pu–Pu pairs at 7.01 Å, none at 7.12 Å and all at 7.27 Å", "energy_meV_per_magnetic_atom": 0.1}, {"order": "spins opposed in all of the Pu–Pu pairs at 7.01 Å, all at 7.12 Å and all at 7.27 Å", "energy_meV_per_magnetic_atom": 0.2}]}, "structure": {"cell": {"a": 11.905, "b": 7.602, "c": 8.706, "beta": 134.04}, "sites": [["Li", "2a", 0, 0, 0], ["Li", "4b", 0.0056, 0.264, 0.6172], ["Pu", "2a", 0.5141, 0, 0.1071], ["Cl", "2a", 0.4651, 0, 0.7602], ["Cl", "2a", 0.5416, 0, 0.4335], ["Cl", "2a", 0.9755, 0, 0.7124], ["Cl", "4b", 0.2061, 0.2386, 0.2479], ["Cl", "4b", 0.3152, 0.2604, 0.9299]], "relaxed_in": "r²SCAN+U (U = 1 eV on Pu)", "starting_structure": "a calculated one from the Alexandria database"}, "ground_state": {"method": "r²SCAN+U", "program": "dft", "energy_above_hull_meV_per_atom": 41}, "notes_on_the_results": {"notes": ["By their coarse meshes of k-points, the list's energies can be several meV off.", "The crystal's relaxation moved far from the starting structure.", "The magnetic order is undecided, since the lowest states are too close to rank with confidence. One of them has opposed spins and no net moment, and the values are for another. The spins lie 7.0 Å or more apart and hardly couple, so they would be paramagnetic at all but the lowest temperatures.", "This is the lowest state found from 12 collinear starts. The list's distances and energies, per Pu, are from rougher runs with fewer k-points, on the structure relaxed from parallel spins. With the full k-points, and relaxed only where that promised a gain, the best other state lies 0.1 meV per Pu higher. The list leaves out further states, from +0.2 up.", "An order of the f orbitals strains the crystal by up to 1.2% and shifts atoms by up to 0.05 Å, which is averaged out in the structure that is given.", "The electrons with a U may settle in several states, and this is the lowest that a search found in this cell. The orbitals with a U have less symmetry than the starting structure, and the atoms were free to follow. An order of f orbitals can distort a crystal far more here than it really does."]}}